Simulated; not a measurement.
{"formula": "RbCuTeBr6", "space_group": "C2", "property": "band gap", "method": {"name": "HSE06, without phonons or spin–orbit coupling, but for the values that name the coupling", "program": "dft", "known_error": "In our tests on 80 compounds of Cu or Ag, HSE06 missed the measured gap by 0.35 eV on average, and was usually too narrow."}, "notes": ["HSE06's band edges were sought on its k-mesh, at points where the ground state's bands lie at or near their edges, and where its own levels pointed to a narrower gap. So a place that symmetry doesn't fix is usually taken from those bands, and is only rough.", "The change that spin–orbit coupling makes to the gap is from HSE06 made self-consistent with it.", "Coordinates of k are in the reciprocal axes of the conventional cell.", "The remaining notes are on the crystal's structure and ground state.", "r²SCAN binds monovalent Cu in halides too weakly against divalent Cu and the metal, by 0.3 to 0.5 eV for each Cu atom in our tests against measurement. So it makes the real CuCl, CuBr and CuI unstable, and halides with less Cu too stable."], "values": {"band_gap_eV": 2.33, "gap_type": "indirect", "valence_top_at": "near k = (0.33, 1, −0.5)", "conduction_bottom_at": "near k = (0.22, 0, −0.22)", "least_direct_gap_eV": 2.38, "least_direct_gap_at": "near k = (0.17, 0, −0.25)", "band_gap_with_spin_orbit_eV": 2.04, "least_direct_gap_with_spin_orbit_eV": 2.1}, "structure": {"cell": {"a": 6.74, "b": 13.039, "c": 7.103, "beta": 97.56}, "sites": [["Rb", "2a", 0, 0, 0], ["Cu", "2b", 0, 0.406, 0.5], ["Te", "2b", 0, 0.6961, 0.5], ["Br", "4c", 0.162, 0.533, 0.3121], ["Br", "4c", 0.2161, 0.2177, 0.1996], ["Br", "4c", 0.227, 0.8251, 0.3111]], "relaxed_in": "r²SCAN+rVV10", "starting_structure": "a calculated one from the Alexandria database"}, "ground_state": {"method": "r²SCAN+rVV10", "program": "dft", "energy_above_hull_meV_per_atom": 78, "band_gap_eV": 1.35, "band_gap_with_spin_orbit_eV": 1.13, "magnetic_order": "none"}, "run_times": {"this_property": ["HSE06 single point with band energies, 2 runs (9 atoms): 27 s (18 k-points, bands at 5 k-points) and 43 s (48 k-points, bands at 4 k-points) on 16 vCPUs (Intel Xeon).", "HSE06+SOC single point with band energies (9 atoms, 18 k-points, bands at 5 k-points): 2.6 min on 16 vCPUs (Intel Xeon).", "Together these used 61 vCPU-minutes."]}}